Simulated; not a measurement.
{"formula": "RbSH", "space_group": "P2_1/m", "property": "Seebeck coefficient against doping and temperature", "of": {"carriers": "holes"}, "method": {"name": "Boltzmann equation at a constant relaxation time, on HSE06's bands with spin–orbit coupling, as our own script fitted them to its levels and r²SCAN's", "program": "The DFT code and BoltzTraP2 26.3.1", "known_error": "In our only tests with gaps over 1 eV in r²SCAN, on three oxides and TiCoSb, whose gaps reach 2.2 eV, it fell short of all 14 measured coefficients, typically by a third."}, "notes": ["BoltzTraP2 interpolated the bands from 172 k-points that symmetry leaves distinct, and misses further points near the edges by about 1 meV.", "Each mass is that of one parabolic band with as many holes and the same conductivity or Seebeck coefficient.", "The values without an axis are for grains of all orientations side by side. In so low a symmetry the axes are the conductivity's principal ones, which are found anew at each doping and temperature.", "While one sign of carrier conducts, the coefficient depends on how the relaxation time changes with energy, and not on its length. The second set of values has scattering in proportion to the density of states, which in doped crystals missed measurements by more, nearly always falling short, and sometimes had the wrong sign.", "Doping only moves the Fermi level in the static crystal's bands, which is crude at 10²¹ per cm³. Phonon drag and polarons are left out, and whether the crystal can be so doped or so heated isn't calculated.", "The remaining notes are on the crystal's structure and ground state.", "A real form can lie above another if it is made at high pressure or temperature. DFT can also misrank two forms, as r²SCAN puts rutile above anatase, and hcp Co above bcc.", "The gap in r²SCAN+rVV10 is typically 20 to 30% too narrow, by our tests."], "caution": "Some of these results are doubtful; see the notes after them.", "structure": {"cell": {"a": 4.498, "b": 5.12, "c": 6.825, "beta": 102.24}, "sites": [["Rb", "2e", 0.2329, 0.25, 0.2619], ["H", "2e", 0.5278, 0.25, 0.8985], ["S", "2e", 0.2644, 0.25, 0.761]], "relaxed_in": "r²SCAN+rVV10", "starting_structure": "a calculated one from the Materials Project"}, "values": {"net_doping_per_cm3": [1e+18, 1e+19, 1e+20, 1e+21], "seebeck_coefficient_microvolt_per_K": {"300 K": [571, 376, 203, 89], "600 K": [711, 513, 321, 155], "900 K": [787, 588, 392, 210]}, "seebeck_coefficient_with_scattering_by_density_of_states_microvolt_per_K": {"300 K": [471, 276, 106, 32], "600 K": [600, 402, 213, 67], "900 K": [681, 483, 288, 114]}, "seebeck_coefficient_by_axis_microvolt_per_K": {"best conducting": {"300 K": [553, 358, 187, 88], "600 K": [699, 502, 310, 156], "900 K": [781, 583, 387, 210]}, "second": {"300 K": [587, 391, 213, 88], "600 K": [715, 517, 324, 151], "900 K": [788, 590, 393, 208]}, "third": {"300 K": [583, 388, 219, 91], "600 K": [724, 526, 332, 158], "900 K": [793, 594, 398, 211]}}, "conductivity_over_relaxation_time_1e18_per_ohm_m_s": {"300 K": [0.015, 0.15, 1.3, 10], "600 K": [0.011, 0.11, 1.0, 8.6], "900 K": [0.0077, 0.077, 0.76, 6.7]}, "conductivity_over_relaxation_time_by_axis_1e18_per_ohm_m_s": {"best conducting": {"300 K": [0.02, 0.2, 1.7, 12], "600 K": [0.012, 0.12, 1.2, 9.6], "900 K": [0.0087, 0.087, 0.85, 7.5]}, "second": {"300 K": [0.015, 0.15, 1.4, 12], "600 K": [0.012, 0.12, 1.1, 9.5], "900 K": [0.0085, 0.085, 0.84, 7.4]}, "third": {"300 K": [0.0097, 0.096, 0.9, 8.1], "600 K": [0.0078, 0.078, 0.76, 6.7], "900 K": [0.0059, 0.059, 0.58, 5.2]}}, "fermi_level_below_the_valence_band_top_eV": {"300 K": [-0.1, -0.04, 0.03, 0.14], "600 K": [-0.28, -0.17, -0.04, 0.11], "900 K": [-0.51, -0.33, -0.15, 0.05]}, "conductivity_mass_in_electron_masses": {"300 K": [1.9, 1.9, 2.1, 2.7], "600 K": [2.7, 2.7, 2.7, 3.3], "900 K": [3.7, 3.7, 3.7, 4.2]}, "seebeck_mass_in_electron_masses": {"300 K": [1.8, 1.9, 2.1, 3.1], "600 K": [2.7, 2.7, 2.8, 3.2], "900 K": [3.2, 3.2, 3.3, 3.5]}, "highest_power_factor_over_relaxation_time_1e10_W_per_m_K2_s": {"300 K": 8.6, "600 K": 21, "900 K": 29}, "doping_at_that_power_factor_per_cm3": {"300 K": 7e+20, "600 K": 1e+21, "900 K": 1e+21}, "seebeck_coefficient_at_that_power_factor_microvolt_per_K": {"300 K": 103, "600 K": 155, "900 K": 210}, "gap_of_these_bands_eV": 4.3}, "ground_state": {"method": "r²SCAN+rVV10", "program": "dft", "energy_above_hull_meV_per_atom": 13, "magnetic_order": "none"}, "notes_on_the_results": {"notes": ["The bands are r²SCAN's, corrected by a fit to HSE06's own levels at 62 k-points. Near the edges the fit misses a point that is left out of it by about 2 meV, on average.", "The bands have a gap of 4.30 eV, against a gap of 3.73 eV in r²SCAN with spin–orbit coupling.", "Within 0.3 eV of their top, the valence bands have maxima at Γ (one valley), at Γ (one valley, 0.08 eV lower) and at Γ (one valley, 0.29 eV lower).", "The highest power factor is sought among the dopings of 10¹⁷ to 10²¹ per cm³ that give the coefficient the carriers' own sign, and leave the Fermi level within 0.5 eV of the gap. At 600 and 900 K it is still rising at one of those limits.", "The remaining notes are on the crystal's structure and ground state.", "The crystal lies 13 meV per atom above another structure of this formula, one built by analogy with a form of CsHS, in space group I4/m."]}, "run_times": {"this_property": ["r²SCAN single point, 2 runs (6 atoms): 7 s (60 k-points) and 8 s (270 k-points) on 4 vCPUs (AMD EPYC).", "r²SCAN single point with band energies, 2 runs (6 atoms, 60 k-points): 6 s (bands at 5 k-points) and 12 s (bands at 134 k-points) on 4 vCPUs (AMD EPYC).", "r²SCAN+SOC single point with band energies, 3 runs (6 atoms, 60 k-points): from 6 s (bands at 46 k-points) to 9 s (bands at 62 k-points) on 16 vCPUs (AMD EPYC), summing to 23 s.", "r²SCAN+SOC single point with band energies (6 atoms, 60 k-points, bands at 14 k-points): 12 s on 4 vCPUs (AMD EPYC).", "Gaussian-process model of a hybrid's correction to the bands, 3 runs: 1 s each on 4 vCPUs (AMD EPYC), summing to 3 s.", "HSE06+SOC single point with band energies, 2 runs (6 atoms, 36 k-points, light settings): 29 s (bands at 20 k-points) and 30 s (bands at 28 k-points) on 16 vCPUs (AMD EPYC).", "BoltzTraP2, band interpolation and Boltzmann transport (6 atoms, 6 bands, 172 irreducible k-points): 5 s on 4 vCPUs (AMD EPYC).", "BoltzTraP2, band interpolation and search for valleys (6 atoms, 6 bands, 172 irreducible k-points): 2 s on 4 vCPUs (AMD EPYC).", "Together these used 26 vCPU-minutes."]}}